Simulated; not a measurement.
{"material": "TiS on Si(111)", "family": "metallic compounds on silicon and germanium", "design": {"semiconductor": "Si", "face": "(111)", "contact": "TiS"}, "name": "TiS on Si(111)", "semiconductor": "Si", "semiconductor_face": "(111)", "contact": "TiS", "contact_structure": "relaxed from COD 9008918", "contact_space_group": "P6_3/mmc", "spin": "none, so any magnetic order is left out", "terminating_element": null, "segregated_element": null, "method": "Periodic cells of alternating semiconductor and contact, each with two interfaces and its own orientation of the contact, which takes the strain. The learned potential PET-MAD chose each cell's endings and arrangement. Our DFT code then relaxed all but the semiconductor's middle in r²SCAN (PAW, 480 eV). A barrier joins r²SCAN's Fermi level to the bulk's HSE06 band edges through the electrostatic potential in that middle, with spin–orbit coupling in the valence edge. It and the interface energy are means of the cell's two interfaces. The interface energy is against the bulk semiconductor and the strained contact, whose strain energy is the learned potential's, at the chemical potentials given, which are in the middle of any range that is left free, and against the pure element for any added atoms. That with no reservoir has each cell at the potentials that favour it least, of those that the two crystals allow. A relaxation has settled once its forces are under 0.12 eV/Å and the next step promises under 0.03 eV, or once they are under 0.35 eV/Å and two steps have gained under 0.03 eV.", "check_against_measurements": {"summary": "This method failed its comparison with measurements on such contacts. Against published barriers of 12 compound contacts on Si and Ge, half of them sputtered nitrides and most with one reading, it was 0.30 eV off (root mean square). The difference between two contacts was 0.36 eV off, which is worse than the 0.26 eV of predicting none, and had the right sign in only 7 of 18 pairs that differ by 0.2 eV or more. Three of the nitrides, including the worst miss, had an amorphous layer at the interface, which the calculation lacks, but it fails without them too. SiGe and interface energies are unchecked. So these values are this method's, and aren't known to be a real contact's.", "properties": {}}, "notes": ["every interface is clean and at 0 K; the search lets the outer 3 to 4 Å of each crystal mix, which for a reactive metal can take up most or all of the contact, as that may be only 11 Å thick", "the search is short and can miss the lowest arrangement, and the barriers have no image lowering or band bending", "the k-mesh is shifted to leave out the zone's centre, so states at a band's very edge aren't sampled; a negative barrier means that the Fermi level lies in the band, and its size is rough", "VASP supplied the band edges' small steps from the k-mesh to the true extrema, and the spin–orbit shift"], "caution": "Some of these results are doubtful; see the notes after them.", "electron_barrier_eV": 0.17, "hole_barrier_eV": 0.94, "hse06_band_gap_eV": 1.12, "interface_energy_J_per_m2": 0.92, "interface_energy_with_no_reservoir_J_per_m2": 2.22, "values_are": "means over the cells", "cells_without_a_result": 0, "barrier_standard_error_eV": 0.1, "barrier_standard_error_is": "from the 0.14 eV by which such a contact's cells usually scatter", "chemical_potentials_against_the_elements_eV": {"Si": 0.0, "Ti": -1.59, "S": -1.59}, "cells": [{"contact_face": "(0001)", "contact_strains_percent": [2.0, 2.0], "area_angstrom2": 38.4, "formula": "S24Si48Ti20", "electron_barrier_eV": 0.19, "hole_barrier_eV": 0.93, "interface_energy_J_per_m2": 0.87, "rough_electron_barriers_at_the_semiconductors_upper_and_lower_faces_from_the_field_in_its_middle_eV": [0.09, 0.29], "k_mesh": [6, 6, 1], "largest_force_eV_per_angstrom": 0.105, "relaxation_settled": true, "thickest_mixed_layer_angstrom": 0.0, "contact_atoms": 44, "contact_atoms_over_3.6_angstrom_from_the_semiconductors": 36, "structure_from_the_learned_potential": {"lattice_angstrom": [[0.0, 6.662, 0.0], [-5.77, -3.331, 0.0], [-0.687, 1.497, 42.828]], "species": ["S", "S", "S", "S", "Ti", "Ti", "Ti", "Ti", "S", "S", "S", "S", "Si", "Si", "Si", "Si", "Si", "Si", "Si", "Si", "Si", "Si", "Si", "Si", "Si", "Si", "Si", "Si", "Si", "Si", "Si", "Si", "Si", "Si", "Si", "Si", "Si", "Si", "Si", "Si", "Si", "Si", "Si", "Si", "Si", "Si", "Si", "Si", "Si", "Si", "Si", "Si", "Si", "Si", "Si", "Si", "Si", "Si", "Si", "Si", "S", "S", "S", "S", "Ti", "Ti", "Ti", "Ti", "S", "S", "S", "S", "Ti", "Ti", "Ti", "Ti", "S", "S", "S", "S", "Ti", "Ti", "Ti", "Ti", "S", "S", "S", "S", "Ti", "Ti", "Ti", "Ti"], "cartesian_positions_angstrom": [[-5.77, 3.336, -16.716], [-2.906, 1.661, -16.613], [-5.751, -0.019, -16.6], [-2.874, -1.64, -16.53], [-0.938, 1.528, -15.025], [-3.99, 3.351, -15.02], [-0.828, 5.096, -15.017], [-3.852, 0.027, -14.956], [-1.92, 3.334, -13.809], [-4.902, -1.587, -13.491], [-1.933, -0.12, -13.482], [-4.688, 1.713, -13.458], [-1.916, -0.971, -11.378], [-5.637, -1.169, -11.384], [-3.944, 2.152, -11.361], [-1.908, 3.336, -10.945], [-5.758, 3.337, -10.493], [-3.834, -0.002, -10.47], [-1.915, 3.333, -8.422], [-5.764, 3.333, -8.164], [-3.84, -0.001, -8.148], [-1.916, 1.155, -7.462], [-0.031, 4.422, -7.462], [-3.803, 4.418, -7.461], [-1.923, 1.11, -5.104], [-3.846, -2.221, -5.104], [0.0, 4.442, -5.104], [0.0, 2.221, -4.318], [-1.923, -1.11, -4.318], [-3.846, 2.221, -4.318], [0.0, 2.221, -1.963], [-1.923, -1.11, -1.963], [-3.846, 2.221, -1.963], [-3.846, 0.0, -1.178], [0.0, 6.662, -1.178], [-1.923, 3.331, -1.178], [-3.846, 0.0, 1.178], [0.0, 6.662, 1.178], [-1.923, 3.331, 1.178], [-1.923, 1.11, 1.963], [-3.846, -2.221, 1.963], [0.0, 4.442, 1.963], [-1.923, 1.11, 4.318], [-3.846, -2.221, 4.318], [0.0, 4.442, 4.318], [0.0, 2.221, 5.104], [-1.923, -1.11, 5.104], [-3.846, 2.221, 5.104], [-5.772, -1.108, 7.424], [-3.854, 2.217, 7.425], [-1.964, -1.091, 7.566], [-1.921, 3.282, 8.233], [-5.733, 3.347, 8.237], [-3.97, 0.067, 8.342], [-4.969, 0.64, 10.522], [-1.393, 2.991, 10.524], [-5.225, 3.029, 10.532], [-3.28, 3.972, 11.53], [-1.245, 0.844, 11.547], [-3.301, -0.326, 11.837], [-3.532, 3.224, 13.642], [-0.728, 1.456, 13.655], [-0.688, 4.83, 13.753], [-3.589, -0.175, 13.994], [-1.66, 3.138, 15.151], [-4.596, 1.692, 15.195], [-4.651, -2.032, 15.211], [-1.472, -0.156, 15.252], [-5.493, -0.169, 16.734], [-2.618, 4.805, 16.741], [-2.607, 1.507, 16.783], [-5.492, 3.148, 16.953], [-4.418, -1.657, 18.363], [-1.843, -0.22, 18.368], [-4.462, 1.323, 18.379], [-1.632, 3.211, 18.327], [-3.571, -0.168, 20.09], [-0.686, 1.495, 19.836], [-3.566, 3.162, 19.895], [-0.682, 4.824, 19.926], [-4.685, -1.98, 21.508], [-1.453, -0.085, 21.516], [-4.585, 1.649, 21.531], [-1.622, 3.066, 21.482], [-2.604, 4.82, 22.971], [-5.486, 3.161, 23.217], [-2.604, 1.491, 23.086], [-5.498, -0.17, 23.064], [-4.369, -1.731, 24.662], [-1.782, -0.286, 24.666], [-4.492, 1.398, 24.684], [-1.704, 3.268, 24.644]]}, "structure_relaxed_in_r2scan": {"lattice_angstrom": [[0.0, 6.662, 0.0], [-5.77, -3.331, 0.0], [-0.734, 1.438, 42.881]], "species": ["S", "S", "S", "S", "Ti", "Ti", "Ti", "Ti", "S", "S", "S", "S", "Si", "Si", "Si", "Si", "Si", "Si", "Si", "Si", "Si", "Si", "Si", "Si", "Si", "Si", "Si", "Si", "Si", "Si", "Si", "Si", "Si", "Si", "Si", "Si", "Si", "Si", "Si", "Si", "Si", "Si", "Si", "Si", "Si", "Si", "Si", "Si", "Si", "Si", "Si", "Si", "Si", "Si", "Si", "Si", "Si", "Si", "Si", "Si", "S", "S", "S", "S", "Ti", "Ti", "Ti", "Ti", "S", "S", "S", "S", "Ti", "Ti", "Ti", "Ti", "S", "S", "S", "S", "Ti", "Ti", "Ti", "Ti", "S", "S", "S", "S", "Ti", "Ti", "Ti", "Ti"], "cartesian_positions_angstrom": [[-5.76, 3.346, -16.667], [-2.889, 1.672, -16.587], [-5.748, 0.005, -16.556], [-2.874, -1.627, -16.55], [-0.906, 1.549, -14.989], [-3.972, 3.365, -14.989], [-0.86, 5.122, -14.985], [-3.84, 0.02, -14.942], [-1.913, 3.335, -13.722], [-4.878, -1.584, -13.448], [-1.947, -0.1, -13.44], [-4.706, 1.714, -13.44], [-1.95, -0.964, -11.354], [-5.644, -1.184, -11.357], [-3.988, 2.136, -11.338], [-1.929, 3.32, -11.109], [-5.786, 3.328, -10.465], [-3.861, -0.006, -10.44], [-1.932, 3.328, -8.479], [-5.781, 3.33, -8.14], [-3.855, -0.002, -8.126], [-1.925, 1.167, -7.462], [-0.058, 4.408, -7.464], [-3.798, 4.406, -7.465], [-1.923, 1.11, -5.104], [-3.846, -2.221, -5.104], [0.0, 4.442, -5.104], [0.0, 2.221, -4.318], [-1.923, -1.11, -4.318], [-3.846, 2.221, -4.318], [0.0, 2.221, -1.963], [-1.923, -1.11, -1.963], [-3.846, 2.221, -1.963], [-3.846, 0.0, -1.178], [0.0, 6.662, -1.178], [-1.923, 3.331, -1.178], [-3.846, 0.0, 1.178], [0.0, 6.662, 1.178], [-1.923, 3.331, 1.178], [-1.923, 1.11, 1.963], [-3.846, -2.221, 1.963], [0.0, 4.442, 1.963], [-1.923, 1.11, 4.318], [-3.846, -2.221, 4.318], [0.0, 4.442, 4.318], [0.0, 2.221, 5.104], [-1.923, -1.11, 5.104], [-3.846, 2.221, 5.104], [-5.768, -1.105, 7.418], [-3.858, 2.226, 7.415], [-1.975, -1.1, 7.58], [-1.915, 3.267, 8.243], [-5.73, 3.349, 8.234], [-3.968, 0.078, 8.341], [-4.978, 0.645, 10.504], [-1.393, 2.99, 10.532], [-5.224, 3.038, 10.527], [-3.278, 3.976, 11.545], [-1.258, 0.836, 11.552], [-3.318, -0.327, 11.818], [-3.564, 3.197, 13.646], [-0.777, 1.423, 13.68], [-0.738, 4.799, 13.741], [-3.63, -0.22, 13.973], [-1.699, 3.117, 15.167], [-4.639, 1.623, 15.195], [-4.676, -2.056, 15.213], [-1.541, -0.193, 15.26], [-5.544, -0.207, 16.765], [-2.656, 4.767, 16.78], [-2.654, 1.461, 16.827], [-5.545, 3.098, 16.926], [-4.513, -1.767, 18.377], [-1.809, -0.256, 18.391], [-4.554, 1.331, 18.39], [-1.672, 3.149, 18.365], [-3.61, -0.203, 20.04], [-0.723, 1.467, 19.929], [-3.608, 3.124, 19.946], [-0.732, 4.785, 19.992], [-4.654, -1.947, 21.556], [-1.611, -0.153, 21.557], [-4.581, 1.523, 21.564], [-1.693, 3.047, 21.548], [-2.66, 4.765, 23.082], [-5.546, 3.102, 23.183], [-2.664, 1.439, 23.158], [-5.544, -0.222, 23.121], [-4.477, -1.839, 24.74], [-1.751, -0.308, 24.742], [-4.58, 1.419, 24.755], [-1.722, 3.206, 24.733]]}}, {"contact_face": "(0001)", "contact_strains_percent": [3.8, 3.8], "area_angstrom2": 89.7, "formula": "S54Si112Ti45", "electron_barrier_eV": 0.16, "hole_barrier_eV": 0.96, "interface_energy_J_per_m2": 0.97, "k_mesh": [4, 4, 1], "largest_force_eV_per_angstrom": 0.11, "relaxation_settled": true, "thickest_mixed_layer_angstrom": 0.0, "contact_atoms": 99, "contact_atoms_over_3.6_angstrom_from_the_semiconductors": 81, "structure_from_the_learned_potential": {"lattice_angstrom": [[-1.923, 9.993, 0.0], [-7.693, -6.662, 0.0], [-1.945, -2.591, 42.427]], "species": ["S", "S", "S", "S", "S", "S", "S", "S", "S", "Ti", "Ti", "Ti", "Ti", "Ti", "Ti", "Ti", "Ti", "Ti", "S", "S", "S", "S", "S", "S", "S", "S", "S", "Si", "Si", "Si", "Si", "Si", "Si", "Si", "Si", "Si", "Si", "Si", "Si", "Si", "Si", "Si", "Si", "Si", "Si", "Si", "Si", "Si", "Si", "Si", "Si", "Si", "Si", "Si", "Si", "Si", "Si", "Si", "Si", "Si", "Si", "Si", "Si", "Si", "Si", "Si", "Si", "Si", "Si", "Si", "Si", "Si", "Si", "Si", "Si", "Si", "Si", "Si", "Si", "Si", "Si", "Si", "Si", "Si", "Si", "Si", "Si", "Si", "Si", "Si", "Si", "Si", "Si", "Si", "Si", "Si", "Si", "Si", "Si", "Si", "Si", "Si", "Si", "Si", "Si", "Si", "Si", "Si", "Si", "Si", "Si", "Si", "Si", "Si", "Si", "Si", "Si", "Si", "Si", "Si", "Si", "Si", "Si", "Si", "Si", "Si", "Si", "Si", "Si", "Si", "Si", "Si", "Si", "Si", "Si", "Si", "Si", "Si", "Si", "S", "S", "S", "S", "S", "S", "S", "S", "S", "Ti", "Ti", "Ti", "Ti", "Ti", "Ti", "Ti", "Ti", "Ti", "S", "S", "S", "S", "S", "S", "S", "S", "S", "Ti", "Ti", "Ti", "Ti", "Ti", "Ti", "Ti", "Ti", "Ti", "S", "S", "S", "S", "S", "S", "S", "S", "S", "Ti", "Ti", "Ti", "Ti", "Ti", "Ti", "Ti", "Ti", "Ti", "S", "S", "S", "S", "S", "S", "S", "S", "S", "Ti", "Ti", "Ti", "Ti", "Ti", "Ti", "Ti", "Ti", "Ti"], "cartesian_positions_angstrom": [[-7.004, -1.801, -16.624], [-3.811, -3.014, -16.625], [-6.457, -5.173, -16.621], [-5.122, 3.65, -16.566], [-1.955, 2.625, -16.562], [-4.428, 0.393, -16.565], [-7.659, 1.5, -16.584], [-2.551, 5.899, -16.582], [-1.298, -0.726, -16.582], [-4.977, -1.472, -15.052], [-6.453, 5.065, -15.055], [-7.758, -3.575, -15.05], [-8.993, 3.015, -15.005], [-8.257, -0.367, -15.007], [-3.871, 7.357, -15.006], [-3.262, 4.087, -14.941], [-5.734, 1.793, -14.941], [-2.511, 0.794, -14.94], [-5.756, -3.328, -13.804], [-1.912, 7.776, -13.679], [-0.543, 1.298, -13.545], [-4.673, 5.542, -13.54], [-6.282, -0.16, -13.543], [-2.979, -1.098, -13.524], [-1.384, 4.633, -13.526], [-7.142, 3.146, -13.524], [-3.833, 2.226, -13.497], [-7.751, -4.582, -11.428], [-5.597, 5.563, -11.426], [-5.844, -0.974, -11.428], [-2.038, -1.144, -11.398], [-1.816, 5.464, -11.399], [-7.646, 2.352, -11.399], [-3.833, 2.224, -11.268], [-5.758, -3.328, -10.937], [-1.968, 9.924, -10.603], [-3.743, 6.65, -10.601], [-7.714, 0.089, -10.603], [-1.876, 3.292, -10.542], [-3.887, -0.006, -10.54], [-5.737, 3.383, -10.539], [-5.764, -3.329, -8.426], [-9.612, 3.31, -8.239], [-3.82, 6.672, -8.238], [-7.704, 0.014, -8.24], [-1.899, 3.31, -8.198], [-5.753, 3.358, -8.195], [-3.868, -0.003, -8.196], [-3.864, -2.247, -7.488], [-7.698, 4.476, -7.488], [-7.652, -2.227, -7.488], [-3.818, 4.452, -7.447], [-1.919, 1.088, -7.447], [-5.783, 1.123, -7.447], [-1.916, 7.774, -7.435], [-7.693, -2.221, -5.104], [-1.923, 7.773, -5.104], [-5.77, 1.11, -5.104], [-7.693, 4.442, -5.104], [-1.923, 1.11, -5.104], [-3.846, 4.442, -5.104], [-3.846, -2.221, -5.104], [-5.77, -1.11, -4.318], [-7.693, 2.221, -4.318], [-3.846, 2.221, -4.318], [-5.77, 5.552, -4.318], [-7.693, -4.442, -4.318], [-1.923, 5.552, -4.318], [-1.923, -1.11, -4.318], [-5.77, -1.11, -1.963], [-7.693, 2.221, -1.963], [-3.846, 2.221, -1.963], [-5.77, 5.552, -1.963], [-7.693, -4.442, -1.963], [-1.923, 5.552, -1.963], [-1.923, -1.11, -1.963], [-3.846, 0.0, -1.178], [-5.77, 3.331, -1.178], [-1.923, 3.331, -1.178], [-3.846, 6.662, -1.178], [-5.77, -3.331, -1.178], [-7.693, 0.0, -1.178], [-1.923, 9.993, -1.178], [-3.846, 0.0, 1.178], [-5.77, 3.331, 1.178], [-1.923, 3.331, 1.178], [-3.846, 6.662, 1.178], [-5.77, -3.331, 1.178], [-7.693, 0.0, 1.178], [-1.923, 9.993, 1.178], [-1.923, 1.11, 1.963], [-3.846, 4.442, 1.963], [-7.693, -2.221, 1.963], [-1.923, 7.773, 1.963], [-3.846, -2.221, 1.963], [-5.77, 1.11, 1.963], [-7.693, 4.442, 1.963], [-1.923, 1.11, 4.318], [-3.846, 4.442, 4.318], [-7.693, -2.221, 4.318], [-1.923, 7.773, 4.318], [-3.846, -2.221, 4.318], [-5.77, 1.11, 4.318], [-7.693, 4.442, 4.318], [-7.693, -4.442, 5.104], [-1.923, 5.552, 5.104], [-5.77, -1.11, 5.104], [-7.693, 2.221, 5.104], [-1.923, -1.11, 5.104], [-3.846, 2.221, 5.104], [-5.77, 5.552, 5.104], [-1.929, 5.549, 7.435], [-5.756, 5.536, 7.447], [-7.696, -4.42, 7.447], [-7.721, 2.208, 7.447], [-3.842, 2.187, 7.488], [-5.751, -1.085, 7.488], [-1.963, -1.107, 7.488], [-5.748, -3.33, 8.196], [-5.789, 3.303, 8.198], [-0.024, 0.02, 8.198], [-1.926, 3.35, 8.24], [-7.72, -0.012, 8.24], [-3.834, 6.645, 8.241], [-3.851, -0.002, 8.422], [-5.727, -3.322, 10.539], [-5.799, 3.282, 10.542], [-0.044, 0.04, 10.54], [-1.877, 3.4, 10.601], [-3.823, 6.576, 10.604], [-7.793, 0.013, 10.602], [-3.857, -0.001, 10.928], [-7.703, 4.442, 11.27], [-7.577, -2.187, 11.398], [-3.889, 4.313, 11.4], [-2.026, 7.864, 11.4], [-3.77, -2.353, 11.425], [-1.862, 1.25, 11.426], [-5.938, 1.102, 11.428], [-7.704, 4.442, 13.503], [-6.631, -2.228, 13.523], [-4.394, 3.521, 13.532], [-2.464, 8.701, 13.526], [-5.253, 6.827, 13.546], [-6.862, 1.124, 13.546], [-1.378, 2.037, 13.546], [-1.933, 5.552, 13.678], [-3.859, -0.0, 13.801], [-8.279, 2.575, 14.943], [-5.803, 4.876, 14.947], [-7.105, -4.116, 14.944], [-3.277, 7.035, 15.01], [-2.54, 3.648, 15.011], [-7.673, -0.7, 15.01], [-5.076, 1.598, 15.059], [-1.869, 0.255, 15.059], [-4.622, -1.856, 15.065], [-8.987, 0.764, 16.579], [-3.877, 5.166, 16.582], [-8.316, -2.603, 16.582], [-7.659, -5.956, 16.559], [-6.418, 3.013, 16.563], [-5.188, -3.723, 16.566], [-3.157, 1.843, 16.623], [-5.804, -0.316, 16.624], [-2.609, -1.528, 16.624], [-5.809, 4.82, 18.11], [-8.325, 2.605, 18.109], [-5.145, 1.553, 18.102], [-3.202, 7.0, 18.104], [-7.737, -0.73, 18.106], [-4.559, -1.886, 18.104], [-2.544, 3.723, 18.103], [-7.059, -4.108, 18.112], [-1.864, 0.339, 18.101], [-5.148, 6.662, 19.66], [-7.706, 4.434, 19.687], [-4.488, 3.354, 19.664], [-2.563, 8.87, 19.67], [-7.061, 1.118, 19.667], [-3.852, 0.005, 19.634], [-1.937, 5.552, 19.678], [-6.443, -2.233, 19.67], [-1.286, 2.21, 19.666], [-5.775, 4.813, 21.218], [-8.357, 2.583, 21.234], [-5.124, 1.491, 21.193], [-3.227, 7.042, 21.214], [-7.706, -0.739, 21.208], [-4.489, -1.834, 21.192], [-2.56, 3.694, 21.213], [-7.067, -4.086, 21.233], [-1.932, 0.371, 21.213], [-3.853, 5.182, 22.749], [-6.422, 2.955, 22.76], [-3.226, 1.864, 22.757], [-8.994, 0.718, 22.764], [-5.776, -0.363, 22.739], [-2.581, -1.469, 22.761], [-8.334, -2.591, 22.765], [-5.117, -3.688, 22.756], [-7.708, -5.925, 22.792], [-5.744, 4.808, 24.325], [-8.342, 2.522, 24.328], [-5.156, 1.467, 24.32], [-3.247, 7.011, 24.329], [-7.672, -0.752, 24.32], [-4.5, -1.815, 24.321], [-2.583, 3.735, 24.328], [-6.998, -4.033, 24.327], [-1.998, 0.404, 24.331]]}, "structure_relaxed_in_r2scan": {"lattice_angstrom": [[-1.923, 9.993, 0.0], [-7.693, -6.662, 0.0], [-1.94, -2.592, 42.471]], "species": ["S", "S", "S", "S", "S", "S", "S", "S", "S", "Ti", "Ti", "Ti", "Ti", "Ti", "Ti", "Ti", "Ti", "Ti", "S", "S", "S", "S", "S", "S", "S", "S", "S", "Si", "Si", "Si", "Si", "Si", "Si", "Si", "Si", "Si", "Si", "Si", "Si", "Si", "Si", "Si", "Si", "Si", "Si", "Si", "Si", "Si", "Si", "Si", "Si", "Si", "Si", "Si", "Si", "Si", "Si", "Si", "Si", "Si", "Si", "Si", "Si", "Si", "Si", "Si", "Si", "Si", "Si", "Si", "Si", "Si", "Si", "Si", "Si", "Si", "Si", "Si", "Si", "Si", "Si", "Si", "Si", "Si", "Si", "Si", "Si", "Si", "Si", "Si", "Si", "Si", "Si", "Si", "Si", "Si", "Si", "Si", "Si", "Si", "Si", "Si", "Si", "Si", "Si", "Si", "Si", "Si", "Si", "Si", "Si", "Si", "Si", "Si", "Si", "Si", "Si", "Si", "Si", "Si", "Si", "Si", "Si", "Si", "Si", "Si", "Si", "Si", "Si", "Si", "Si", "Si", "Si", "Si", "Si", "Si", "Si", "Si", "Si", "S", "S", "S", "S", "S", "S", "S", "S", "S", "Ti", "Ti", "Ti", "Ti", "Ti", "Ti", "Ti", "Ti", "Ti", "S", "S", "S", "S", "S", "S", "S", "S", "S", "Ti", "Ti", "Ti", "Ti", "Ti", "Ti", "Ti", "Ti", "Ti", "S", "S", "S", "S", "S", "S", "S", "S", "S", "Ti", "Ti", "Ti", "Ti", "Ti", "Ti", "Ti", "Ti", "Ti", "S", "S", "S", "S", "S", "S", "S", "S", "S", "Ti", "Ti", "Ti", "Ti", "Ti", "Ti", "Ti", "Ti", "Ti"], "cartesian_positions_angstrom": [[-7.017, -1.8, -16.608], [-3.81, -3.004, -16.603], [-6.456, -5.184, -16.603], [-5.132, 3.667, -16.597], [-1.943, 2.621, -16.599], [-4.444, 0.384, -16.594], [-7.667, 1.497, -16.584], [-2.555, 5.905, -16.573], [-1.287, -0.731, -16.58], [-5.005, -1.427, -15.039], [-6.427, 5.062, -15.042], [-7.776, -3.619, -15.042], [-8.98, 3.04, -14.997], [-8.224, -0.371, -15.002], [-3.895, 7.34, -14.994], [-3.272, 4.069, -14.97], [-5.736, 1.799, -14.967], [-2.526, 0.803, -14.969], [-5.759, -3.324, -13.797], [-1.913, 7.776, -13.678], [-0.558, 1.288, -13.525], [-4.67, 5.53, -13.523], [-6.285, -0.146, -13.516], [-2.971, -1.092, -13.521], [-1.4, 4.636, -13.534], [-7.139, 3.135, -13.514], [-3.84, 2.222, -13.51], [-7.762, -4.58, -11.411], [-5.603, 5.556, -11.407], [-5.846, -0.973, -11.403], [-2.023, -1.135, -11.387], [-1.839, 5.476, -11.397], [-7.657, 2.328, -11.386], [-3.841, 2.223, -11.286], [-5.762, -3.331, -10.967], [-1.961, 9.922, -10.59], [-3.753, 6.66, -10.592], [-7.728, 0.076, -10.588], [-1.892, 3.301, -10.545], [-3.88, -0.002, -10.538], [-5.746, 3.37, -10.537], [-5.767, -3.331, -8.442], [-9.612, 3.308, -8.236], [-3.821, 6.676, -8.237], [-7.711, 0.012, -8.235], [-1.902, 3.312, -8.202], [-5.755, 3.357, -8.196], [-3.867, -0.002, -8.197], [-3.87, -2.247, -7.49], [-7.697, 4.479, -7.489], [-7.652, -2.231, -7.489], [-3.822, 4.454, -7.448], [-1.918, 1.09, -7.448], [-5.784, 1.121, -7.447], [-1.919, 7.774, -7.431], [-7.693, -2.221, -5.104], [-1.923, 7.773, -5.104], [-5.77, 1.11, -5.104], [-7.693, 4.442, -5.104], [-1.923, 1.11, -5.104], [-3.846, 4.442, -5.104], [-3.846, -2.221, -5.104], [-5.77, -1.11, -4.318], [-7.693, 2.221, -4.318], [-3.846, 2.221, -4.318], [-5.77, 5.552, -4.318], [-7.693, -4.442, -4.318], [-1.923, 5.552, -4.318], [-1.923, -1.11, -4.318], [-5.77, -1.11, -1.963], [-7.693, 2.221, -1.963], [-3.846, 2.221, -1.963], [-5.77, 5.552, -1.963], [-7.693, -4.442, -1.963], [-1.923, 5.552, -1.963], [-1.923, -1.11, -1.963], [-3.846, 0.0, -1.178], [-5.77, 3.331, -1.178], [-1.923, 3.331, -1.178], [-3.846, 6.662, -1.178], [-5.77, -3.331, -1.178], [-7.693, 0.0, -1.178], [-1.923, 9.993, -1.178], [-3.846, 0.0, 1.178], [-5.77, 3.331, 1.178], [-1.923, 3.331, 1.178], [-3.846, 6.662, 1.178], [-5.77, -3.331, 1.178], [-7.693, 0.0, 1.178], [-1.923, 9.993, 1.178], [-1.923, 1.11, 1.963], [-3.846, 4.442, 1.963], [-7.693, -2.221, 1.963], [-1.923, 7.773, 1.963], [-3.846, -2.221, 1.963], [-5.77, 1.11, 1.963], [-7.693, 4.442, 1.963], [-1.923, 1.11, 4.318], [-3.846, 4.442, 4.318], [-7.693, -2.221, 4.318], [-1.923, 7.773, 4.318], [-3.846, -2.221, 4.318], [-5.77, 1.11, 4.318], [-7.693, 4.442, 4.318], [-7.693, -4.442, 5.104], [-1.923, 5.552, 5.104], [-5.77, -1.11, 5.104], [-7.693, 2.221, 5.104], [-1.923, -1.11, 5.104], [-3.846, 2.221, 5.104], [-5.77, 5.552, 5.104], [-1.928, 5.551, 7.43], [-5.755, 5.54, 7.446], [-7.697, -4.42, 7.446], [-7.718, 2.209, 7.446], [-3.842, 2.183, 7.487], [-5.746, -1.083, 7.488], [-1.964, -1.1, 7.488], [-5.748, -3.328, 8.194], [-5.784, 3.306, 8.193], [-0.021, 0.02, 8.198], [-1.928, 3.354, 8.233], [-7.718, -0.014, 8.233], [-3.829, 6.65, 8.231], [-3.848, -0.0, 8.44], [-5.736, -3.328, 10.534], [-5.792, 3.293, 10.533], [-0.031, 0.032, 10.54], [-1.886, 3.403, 10.585], [-3.812, 6.588, 10.583], [-7.786, 0.002, 10.586], [-3.854, 0.001, 10.965], [-7.698, 4.44, 11.279], [-7.594, -2.195, 11.381], [-3.882, 4.337, 11.379], [-2.006, 7.849, 11.388], [-3.77, -2.356, 11.397], [-1.854, 1.25, 11.405], [-5.936, 1.107, 11.401], [-7.7, 4.442, 13.503], [-6.644, -2.237, 13.512], [-4.399, 3.53, 13.508], [-2.446, 8.69, 13.524], [-5.253, 6.81, 13.509], [-6.871, 1.135, 13.515], [-1.365, 2.043, 13.52], [-1.934, 5.55, 13.666], [-3.857, -0.004, 13.787], [-8.269, 2.595, 14.962], [-5.804, 4.864, 14.959], [-7.09, -4.132, 14.961], [-3.312, 7.036, 14.993], [-2.558, 3.627, 14.99], [-7.649, -0.676, 14.985], [-5.112, 1.603, 15.032], [-1.84, 0.284, 15.033], [-4.609, -1.9, 15.029], [-8.985, 0.759, 16.563], [-3.872, 5.168, 16.574], [-8.329, -2.597, 16.57], [-7.674, -5.95, 16.59], [-6.408, 2.997, 16.587], [-5.172, -3.713, 16.582], [-3.161, 1.853, 16.591], [-5.807, -0.326, 16.591], [-2.6, -1.53, 16.598], [-5.778, 4.83, 18.105], [-8.321, 2.576, 18.106], [-5.1, 1.486, 18.111], [-3.207, 7.008, 18.106], [-7.723, -0.735, 18.1], [-4.529, -1.819, 18.111], [-2.551, 3.72, 18.107], [-7.073, -4.066, 18.101], [-1.95, 0.335, 18.114], [-5.144, 6.665, 19.676], [-7.706, 4.438, 19.682], [-4.494, 3.343, 19.678], [-2.567, 8.872, 19.674], [-7.053, 1.106, 19.68], [-3.861, -0.0, 19.688], [-1.93, 5.551, 19.69], [-6.43, -2.222, 19.674], [-1.288, 2.213, 19.676], [-5.785, 4.815, 21.228], [-8.339, 2.566, 21.225], [-5.138, 1.506, 21.232], [-3.216, 7.058, 21.225], [-7.696, -0.743, 21.23], [-4.5, -1.872, 21.234], [-2.57, 3.675, 21.23], [-7.057, -4.049, 21.224], [-1.934, 0.371, 21.228], [-3.857, 5.183, 22.765], [-6.427, 2.966, 22.778], [-3.22, 1.864, 22.784], [-8.987, 0.729, 22.779], [-5.775, -0.366, 22.776], [-2.576, -1.473, 22.78], [-8.337, -2.593, 22.781], [-5.127, -3.699, 22.783], [-7.697, -5.921, 22.769], [-5.754, 4.809, 24.358], [-8.381, 2.586, 24.347], [-5.159, 1.496, 24.352], [-3.236, 7.013, 24.349], [-7.704, -0.756, 24.353], [-4.481, -1.854, 24.355], [-2.58, 3.73, 24.352], [-7.031, -4.102, 24.346], [-1.913, 0.405, 24.344]]}}], "notes_on_the_results": {"notes": ["at electron barriers under 0.11 eV the Fermi level is inside r²SCAN's own conduction band, whose electrons may hold the barrier up", "the search could add or remove atoms at the chemical potentials given, as if from a reservoir, and the interface energy includes what that gained; had the two crystals been their only source, with pure elements left over, the same cells would give 2.22 J/m², or less if those elements reacted in turn"]}, "run_times": ["structure search with the learned potential PET-MAD, 2 runs (92 to 211 atoms): 367 to 893 s each on 16 vCPUs (AMD EPYC, Intel Xeon).", "r²SCAN relaxation in our DFT code, 2 runs (92 to 211 atoms): 184 to 212 s each on 16 vCPUs (Intel Xeon).", "r²SCAN single point in our DFT code (92 atoms): 518 s on 16 vCPUs (Intel Xeon).", "r²SCAN single point in our DFT code (211 atoms): 442 s on 16 vCPUs (Intel Xeon)."]}